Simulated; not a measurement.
{"formula": "CrPN3", "space_group": "Amm2", "property": "plasma frequency and Fermi velocity", "method": {"name": "r²SCAN", "program": "The DFT code and BoltzTraP2 26.3.1", "known_error": "In our tests on 28 metals, its plasma frequencies missed the measured ones by 13% in the median and were mostly too high, most of all in the magnets Fe and FeSn, at 1.7 and 2.6 times the measured."}, "notes": ["BoltzTraP2 interpolated the bands from 4960 irreducible k-points. The sums over the Fermi surface are at 300 K, without spin–orbit coupling. The plasma frequency is Drude's, unscreened. All electrons are taken to have one mean free path λ, which isn't calculated. Correlations that make electrons heavier are left out.", "These are the figures of the magnetic order that is given, and can change much with that order.", "The remaining notes are on the crystal's structure and ground state.", "r²SCAN can give a metal moments that are too large, or that the real one lacks, and can choose the wrong order."], "caution": "Some of these results are doubtful; see the notes after them.", "structure": {"cell": {"a": 2.742, "b": 5.22, "c": 8.365}, "sites": [["Cr", "2a", 0, 0, 0], ["P", "2b", 0.5, 0, 0.3422], ["N", "2a", 0, 0, 0.227], ["N", "4e", 0.5, 0.2407, 0.9447]], "relaxed_in": "r²SCAN", "starting_structure": "a calculated one from the Alexandria database"}, "values": {"plasma_frequency_eV": 1.06, "rms_fermi_velocity_1e5_m_per_s": 1.59, "resistivity_times_mean_free_path_1e-16_ohm_m2": 78.8, "lowest_plasma_frequency_eV": 0.79, "highest_plasma_frequency_eV": 1.21, "resistivity_times_mean_free_path_along_best_axis_1e-16_ohm_m2": 63.7, "resistivity_times_mean_free_path_along_worst_axis_1e-16_ohm_m2": 131}, "ground_state": {"method": "r²SCAN", "program": "dft", "energy_above_hull_meV_per_atom": 157, "magnetic_order": "antiferromagnetic"}, "notes_on_the_results": {"notes": ["The plasma frequency is 1.21 eV along b, 1.13 along a and 0.79 along c, with a root mean square of 1.06. On their own k-mesh, these sums have 0.20 states per eV and atom at the Fermi level.", "The resistivity times λ is 63.7 × 10⁻¹⁶ Ω m² along b, 67.7 along a and 131 along c, with a harmonic mean of 78.8.", "In this method it has few carriers, whose number rests on a slight overlap of the bands, so these figures are only rough.", "The remaining notes are on the crystal's structure and ground state.", "Against the structure on which the magnetic orders were first compared, the lowest one's relaxation strains the crystal by up to 1.5% and shifts atoms by up to 0.05 Å."]}, "run_times": {"this_property": ["r²SCAN single point with band energies, 13 runs (10 atoms, 720 k-points, spin-polarised): from 12 s (bands at 108 k-points) to 84 s (bands at 1,240 k-points) on 16 vCPUs, summing to 11 min.", "BoltzTraP2, band interpolation and Boltzmann transport, 4 runs (10 atoms, 4 bands): from 3 s (108 irreducible k-points) to 25 s (1,928 irreducible k-points) on 4 vCPUs (AMD EPYC), summing to 36 s.", "BoltzTraP2, band interpolation and Boltzmann transport (10 atoms, 4 bands, 4,960 irreducible k-points): 81 s on 32 vCPUs (AMD EPYC).", "Together these used 3.6 vCPU-hours."]}}